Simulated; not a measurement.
{"formula": "LiTaO3", "space_group": "R3c", "property": "a dopant's or impurity's charge states, levels and formation energy", "of": {"defect": "interstitial As"}, "series": ["Guests between the atoms in LiTaO3 (R3c)", "As between the atoms in different crystals"], "results": {"r²SCAN": {"method": {"name": "r²SCAN supercell at one k-point, searched from several starting structures in PBEsol, corrected for its size, and set against HSE06's band edges, with the energies of the states that are stable or nearly so from a larger supercell of 190 atoms", "program": "VASP 6.6.1 for the supercells and the alignment of the band edges, and our DFT code for the host's permittivities, gap in HSE06 and competing phases, with our own scripts for the search, the relaxations and the size correction", "known_error": "As it's run here, against 10 measured levels of interstitials (all in Si or Ge), this method was 0.08 eV off on average, or 7% of the gap (18% at worst), where guessing mid-gap is 27% off. Any that it didn't find in the gap (2) count as at its edge. That passed our mark. The tests of the method as it's run here weren't blind: the calculation, and our rules for which values count, were refined after results on those cases had been seen, though nothing was fitted to them. Formation energies were checked only for 8 interstitial 3d metals in Si, and were 0.43 eV (16%) from measured ones on average, and mostly too low.", "formation_energies": "They are VASP's, all lowered by 0.06 eV, which is our DFT code's difference from it on single points at a charge of +5, each with its own elements. That is because VASP's PAW files here are lighter."}, "values": {"host_band_gap_in_HSE06_eV": 5.44, "stable_charges": [5, 3, 1, -1, -3], "transition_levels": [{"charges": "+5/+3", "above_valence_band_eV": 2.9, "below_conduction_band_eV": 2.53}, {"charges": "+3/+1", "above_valence_band_eV": 4.19, "below_conduction_band_eV": 1.25}, {"charges": "+1/-1", "above_valence_band_eV": 4.24, "below_conduction_band_eV": 1.2}, {"charges": "-1/-3", "above_valence_band_eV": 4.53, "below_conduction_band_eV": 0.91}], "formation_energy_with_fermi_level_at_valence_band_top_eV": {"+5": -12.49, "+4": -9.01, "+3": -6.69, "+2": -2.28, "+1": 1.69, "0": 6.34, "-1": 10.17, "-2": 15.28, "-3": 19.24}, "formation_energy_with_fermi_level_in_mid_gap_eV": 1.1, "growth_for_these_energies": {"favours_the_defect": "most", "chemical_potentials_from_elements_at_0_K_eV": {"As": 0.0}, "in_equilibrium_with": ["elemental As"]}, "capture_of_a_carrier": {"charge_before": -1, "captures": "hole", "zero_phonon_line_eV": 3.83, "relaxation_energy_eV": 1.34, "mean_phonon_energy_meV": null, "huang_rhys_factor": null, "classical_barrier_to_nonradiative_capture_eV": null, "emission_peak_if_radiative_eV": 2.49, "emission_width_at_300_K_eV": null}}, "bader_charges": {"method": "Bader's partition of r²SCAN's density in our DFT code, on VASP's structures and spins, in units of e. They are usually much smaller than formal charges.", "by_the_cell's_charge": {"+5": {"guest": 2.86, "nearest_neighbours": [{"element": "O", "count": 6, "mean_charge": -1.29, "in_the_perfect_crystal": -1.32}]}, "+3": {"guest": 1.81, "nearest_neighbours": [{"element": "O", "count": 6, "mean_charge": -1.29, "in_the_perfect_crystal": -1.32}]}, "+1": {"guest": 0.86, "nearest_neighbours": [{"element": "O", "count": 3, "mean_charge": -1.29, "in_the_perfect_crystal": -1.32}]}, "−1": {"guest": -0.14, "nearest_neighbours": [{"element": "Li", "count": 1, "mean_charge": 0.88, "in_the_perfect_crystal": 0.91}, {"element": "Ta", "count": 1, "mean_charge": 2.77, "in_the_perfect_crystal": 3.05}, {"element": "O", "count": 2, "mean_charge": -1.29, "in_the_perfect_crystal": -1.32}]}, "−3": {"guest": -1.1, "nearest_neighbours": [{"element": "Li", "count": 2, "mean_charge": 0.88, "in_the_perfect_crystal": 0.91}, {"element": "Ta", "count": 4, "mean_charge": 2.84, "in_the_perfect_crystal": 3.05}, {"element": "O", "count": 4, "mean_charge": -1.32, "in_the_perfect_crystal": -1.32}]}}}, "second_code": {"method": "Our DFT code repeated the stable states in r²SCAN as single points on VASP's structures and spins, with its own PAW files and its own energies of the elements. It then searched each for a lower electronic state, with the spin free and the atoms held. The structures, the band edges, any change in a larger supercell and any hydrogen-like estimate are taken from the first calculation, so those aren't checked.", "levels_above_valence_band": {"(+5/+3)": {"VASP_eV": 2.9, "dft_eV": 2.92, "difference_as_percent_of_the_gap": 0.2}, "(+3/+1)": {"VASP_eV": 4.19, "dft_eV": 4.21, "difference_as_percent_of_the_gap": 0.3}, "(+1/−1)": {"VASP_eV": 4.24, "dft_eV": 4.22, "difference_as_percent_of_the_gap": -0.4}, "(−1/−3)": {"VASP_eV": 4.53, "dft_eV": 4.54, "difference_as_percent_of_the_gap": 0.1}}, "formation_energy_from_the_elements_in_mid_gap": {"VASP_eV": 1.16, "dft_eV": 1.1, "difference_as_percent": -4.8}, "search_by_charge": {"+5": "It found no state more than 0.05 eV lower.", "+3": "It found no state more than 0.05 eV lower.", "+1": "It found no state more than 0.05 eV lower.", "−1": "It found no state more than 0.05 eV lower.", "−3": "It found no state more than 0.05 eV lower."}}, "g0w0": {"method": "Our DFT code ran G₀W₀ from r²SCAN, without spin–orbit coupling, on the host's own cell, with a k-mesh of 3×3×3, and on the defect's closed shells, with the supercell's 80 sites and one k-point. A closed shell's quasiparticle gives the level with the atoms held, and our own code corrects that for the cell's size, taking its charge as a point. VASP's energy of the relaxation that follows is added where an electron leaves, and subtracted where one arrives. A level that takes several electrons at once is the mean of its steps. These levels weren't converged in the cell's size or checked against measurements, and a d or f level can depend strongly on the functional from which G₀W₀ starts.", "host's_gap_eV": 5.8, "levels": {"(+5/+3)": {"r²SCAN's_level_as_percent_of_HSE06's_gap": 53, "G₀W₀'s_level_above_its_valence_band_eV": 3.06, "as_percent_of_its_gap": 53, "steps": [{"from_charge": 5, "to_charge": 4, "G₀W₀'s_level_with_the_atoms_held_eV": 4.98, "r²SCAN's_relaxation_energy_eV": 1.32, "change_in_a_larger_supercell_eV": 0.13}, {"from_charge": 3, "to_charge": 4, "G₀W₀'s_level_with_the_atoms_held_eV": 1.1, "r²SCAN's_relaxation_energy_eV": 1.23, "change_in_a_larger_supercell_eV": -0.01}]}}}}, "HSE06": {"method": {"name": "HSE06 supercell at one k-point, with the atoms relaxed from where r²SCAN left them after a search in PBEsol, and also from where the other hybrid did, and corrected for its size, with r²SCAN's changes of energy in a larger supercell of 190 atoms", "program": "Our DFT code, after the semilocal runs in VASP 6.6.1, with our own scripts for the search, the relaxations and the size correction", "known_error": "As it's run here, against 9 measured levels of interstitials (all in Si or Ge), this method was 0.13 eV off on average, or 12% of the gap (28% at worst), where guessing mid-gap is 26% off. Any that it didn't find in the gap (2) count as at its edge. That missed our pass mark, since it lacked over a fifth of the levels. It gave no value for 1 more. The tests of the method as it's run here weren't blind: the calculation, and our rules for which values count, were refined after results on those cases had been seen, though nothing was fitted to them."}, "values": {"host_band_gap_eV": 5.43, "stable_charges": [5, 3, -1, -3], "transition_levels": [{"charges": "+5/+3", "above_valence_band_eV": 2.96, "below_conduction_band_eV": 2.47}, {"charges": "+3/-1", "above_valence_band_eV": 4.29, "below_conduction_band_eV": 1.14}, {"charges": "-1/-3", "above_valence_band_eV": 4.63, "below_conduction_band_eV": 0.8}]}}, "DD-RSH-CAM": {"method": {"name": "DD-RSH-CAM supercell at one k-point, with the atoms relaxed from where r²SCAN left them after a search in PBEsol, and also from where the other hybrid did, and corrected for its size, with r²SCAN's changes of energy in a larger supercell of 190 atoms", "program": "Our DFT code, after the semilocal runs in VASP 6.6.1, with our own scripts for the search, the relaxations and the size correction", "known_error": "As it's run here, against 9 measured levels of interstitials (all in Si or Ge), this method was 0.23 eV off on average, or 20% of the gap (54% at worst), and mostly too high, where guessing mid-gap is 26% off. Any that it didn't find in the gap (2) count as at its edge. That missed our pass mark, since it lacked over a fifth of the levels. It gave no value for 1 more. The tests of the method as it's run here weren't blind: the calculation, and our rules for which values count, were refined after results on those cases had been seen, though nothing was fitted to them."}, "values": {"host_band_gap_eV": 6.54, "stable_charges": [5, 3, -1, -3], "transition_levels": [{"charges": "+5/+3", "above_valence_band_eV": 3.8, "below_conduction_band_eV": 2.74}, {"charges": "+3/-1", "above_valence_band_eV": 5.08, "below_conduction_band_eV": 1.46}, {"charges": "-1/-3", "above_valence_band_eV": 5.45, "below_conduction_band_eV": 1.09}]}}}, "agreement": "The functionals r²SCAN, HSE06 and DD-RSH-CAM agree that this defect can turn positive (a donor level) or negative (an acceptor level), but not on its charges: in r²SCAN it is stable at a charge of +5, +3, +1, −1 and −3; in HSE06 and DD-RSH-CAM at +5, +3, −1 and −3. A level counts here however deep it is, and needn't dope the crystal. Of the levels that can be compared, (+5/+3) differs most: r²SCAN, HSE06 and DD-RSH-CAM put it 53%, 55% and 58% of the way up their gaps, and differ by 5% of the gap. These results aren't independent: the hybrids start from r²SCAN's structures and spins, or from each other's, and try no other charge, and r²SCAN takes HSE06's band edges.", "formation_energy_from_the_elements_in_mid_gap": {"about": "The guest comes from its element at 0 K, and any atom that it replaces returns to its own, so no compound limits their chemical potentials. The Fermi level is in the middle of HSE06's gap, and each method has its own lowest charge there. The elements have r²SCAN's structures and magnetic orders in each method, but for weak moments and moves worth under 0.05 eV, and any change that r²SCAN found in a larger supercell is added in each. Unless it's noted otherwise, the r²SCAN and rev-vdW-DF2 values are VASP's, shifted by our DFT code's difference from it on single points in r²SCAN. The HSE06 value comes from the same code and supercells as its levels, with no dispersion forces. The rev-vdW-DF2 value comes from single points in VASP on r²SCAN's structures and spins, at each charge within 0.5 eV of the lowest in r²SCAN. HSE06's and rev-vdW-DF2's formation energies haven't been checked against measurements. The charge in mid-gap is +5 in r²SCAN, +5 in HSE06, +3 in rev-vdW-DF2.", "r²SCAN": {"program": "VASP, shifted towards our DFT code", "charge": 5, "energy_eV": 1.1}, "HSE06": {"program": "our DFT code", "charge": 5, "energy_eV": 0.76, "by_charge_with_fermi_level_at_valence_band_top_eV": {"+5": -12.81, "+3": -6.9, "−1": 10.27, "−3": 19.52}}, "rev-vdW-DF2": {"program": "VASP, shifted towards our DFT code", "charge": 3, "energy_eV": 1.12}, "agreement": {"on_the_sign": "they agree", "spread_eV": 0.36, "spread_as_percent_of_the_mean_size": 36}}, "explaining_quantities": {"about": "These are for the first supercell, and the charges that came out stable, except those whose energy is only an estimate. Each functional relaxes from the last one's structure, and stops once it's predicted to gain under 8 meV more (16 in r²SCAN, after its first step), so distances may be a few hundredths of an Å off its own minimum, or still the last one's. One k-point can split bonds that should be equal, by as much as 6% for a soft centre in a narrow gap, and so a splitting of that size doesn't show a real distortion. A guest's move off its site may be false too. Orbitals are Kohn–Sham ones at the supercell's one k-point, which misses the band edges, and count from that functional's own valence-band top with no correction for the cell's charge, so they aren't transition levels. The nearest atoms needn't all be bonded.", "host_band_edges_on_r²SCAN's_structure_with_the_mean_potentials_aligned": {"r²SCAN": {"valence_band_top_eV": 0.0, "conduction_band_bottom_eV": 4.33}, "HSE06": {"valence_band_top_eV": -0.72, "conduction_band_bottom_eV": 4.71}}, "host_static_permittivity_in_r²SCAN_principal_values": [34.2, 39.5, 39.5], "r²SCAN": {"moments_and_shares": "within VASP's atomic spheres", "by_charge": {"+5": {"nearest_atoms_Å": {"O": [1.82, 1.82, 1.83, 1.89, 1.9, 1.92]}, "largest_move_of_a_host_atom_Å": 3.08, "the_cell's_moment_μB": 0, "highest_filled_orbital": {"eV": -0.08, "percent_on_the_guest": 0}, "lowest_empty_orbital": {"eV": 3.91, "percent_on_the_guest": 20}}, "+3": {"nearest_atoms_Å": {"O": [1.94, 2.05, 2.12, 2.12, 2.16, 2.36]}, "largest_move_of_a_host_atom_Å": 3.1, "the_cell's_moment_μB": 0, "highest_filled_orbital": {"eV": 1.23, "percent_on_the_guest": 22}, "lowest_empty_orbital": {"eV": 4.36, "percent_on_the_guest": 0}}, "+1": {"nearest_atoms_Å": {"O": [2.02, 2.04, 2.15], "Ta": [2.83]}, "largest_move_of_a_host_atom_Å": 3.03, "the_cell's_moment_μB": 0, "highest_filled_orbital": {"eV": 2.93, "percent_on_the_guest": 40}, "lowest_empty_orbital": {"eV": 4.35, "percent_on_the_guest": 1}}, "-1": {"nearest_atoms_Å": {"O": [2.0, 2.18], "Li": [2.3], "Ta": [2.42]}, "largest_move_of_a_host_atom_Å": 1.11, "the_cell's_moment_μB": 0, "highest_filled_orbital": {"eV": 2.39, "percent_on_the_guest": 39}, "lowest_empty_orbital": {"eV": 4.34, "percent_on_the_guest": 0}}, "-3": {"nearest_atoms_Å": {"Li": [2.28, 2.64], "Ta": [2.47, 2.6, 2.63, 2.64], "O": [2.56, 2.64, 2.66, 2.7, 2.84]}, "largest_move_of_a_host_atom_Å": 1.35, "the_cell's_moment_μB": 0, "highest_filled_orbital": {"eV": 2.35, "percent_on_the_guest": 37}, "lowest_empty_orbital": {"eV": 4.25, "percent_on_the_guest": 0}}}}, "HSE06": {"moments_and_shares": "Hirshfeld's and Voronoi's, in our DFT code", "by_charge": {"+5": {"nearest_atoms_Å": {"O": [1.81, 1.81, 1.82, 1.88, 1.89, 1.91]}, "largest_move_of_a_host_atom_Å": 3.08, "the_cell's_moment_μB": 0, "highest_filled_orbital": {"eV": -0.1, "percent_on_the_guest": 0}, "lowest_empty_orbital": {"eV": 5.17, "percent_on_the_guest": 13}}, "+3": {"nearest_atoms_Å": {"O": [1.86, 1.89, 1.92, 2.39]}, "largest_move_of_a_host_atom_Å": 3.09, "the_cell's_moment_μB": 0, "highest_filled_orbital": {"eV": 1.25, "percent_on_the_guest": 26}, "lowest_empty_orbital": {"eV": 5.48, "percent_on_the_guest": 0}}, "-1": {"nearest_atoms_Å": {"O": [1.98, 2.17], "Li": [2.28], "Ta": [2.44]}, "largest_move_of_a_host_atom_Å": 1.09, "the_cell's_moment_μB": 0, "highest_filled_orbital": {"eV": 2.83, "percent_on_the_guest": 42}, "lowest_empty_orbital": {"eV": 5.5, "percent_on_the_guest": 0}}, "-3": {"nearest_atoms_Å": {"Li": [2.27, 2.64], "Ta": [2.47, 2.6, 2.62, 2.63], "O": [2.54, 2.64, 2.65, 2.71, 2.82]}, "largest_move_of_a_host_atom_Å": 1.32, "the_cell's_moment_μB": 0, "highest_filled_orbital": {"eV": 2.73, "percent_on_the_guest": 41}, "lowest_empty_orbital": {"eV": 5.39, "percent_on_the_guest": 0}}}}, "DD-RSH-CAM": {"moments_and_shares": "Hirshfeld's and Voronoi's, in our DFT code", "by_charge": {"+5": {"nearest_atoms_Å": {"O": [1.8, 1.8, 1.81, 1.87, 1.88, 1.89]}, "largest_move_of_a_host_atom_Å": 3.09, "the_cell's_moment_μB": 0, "highest_filled_orbital": {"eV": -0.08, "percent_on_the_guest": 0}, "lowest_empty_orbital": {"eV": 6.41, "percent_on_the_guest": 10}}, "+3": {"nearest_atoms_Å": {"O": [1.84, 1.85, 1.88, 2.39]}, "largest_move_of_a_host_atom_Å": 3.1, "the_cell's_moment_μB": 0, "highest_filled_orbital": {"eV": 1.54, "percent_on_the_guest": 30}, "lowest_empty_orbital": {"eV": 6.61, "percent_on_the_guest": 0}}, "-1": {"nearest_atoms_Å": {"O": [1.94, 2.2], "Li": [2.3], "Ta": [2.43]}, "largest_move_of_a_host_atom_Å": 1.08, "the_cell's_moment_μB": 0, "highest_filled_orbital": {"eV": 3.16, "percent_on_the_guest": 42}, "lowest_empty_orbital": {"eV": 6.6, "percent_on_the_guest": 0}}, "-3": {"nearest_atoms_Å": {"Li": [2.29, 2.67], "Ta": [2.49, 2.62, 2.62, 2.63], "O": [2.53, 2.64, 2.65, 2.72, 2.82]}, "largest_move_of_a_host_atom_Å": 1.29, "the_cell's_moment_μB": 0, "highest_filled_orbital": {"eV": 3.11, "percent_on_the_guest": 44}, "lowest_empty_orbital": {"eV": 6.5, "percent_on_the_guest": 0}}}}}, "structure": {"host": {"relaxed_in": "r²SCAN", "relaxed_by": "our DFT code", "cell": {"a": 5.137, "c": 13.801}, "sites": [["Li", "6a", 0, 0, 0], ["Ta", "6a", 0, 0, 0.2171], ["O", "18b", 0.0471, 0.3436, 0.286]], "starting_structure": "a measured one from the Crystallography Open Database"}, "defect_in_r²SCAN": {"supercell_vectors_Å": [[5.137, -8.898, 0.0], [-5.137, -8.898, 0.0], [-5.137, -2.966, -9.201]], "the_16_nearest_atoms_from_the_guest_by_charge_Å": {"+5": [["O", 1.62, 0.01, -0.83], ["O", -0.79, 1.42, -0.83], ["O", -0.84, -1.4, -0.82], ["O", 0.59, -1.29, 1.25], ["O", 0.83, 1.17, 1.25], ["O", -1.46, 0.11, 1.25], ["Ta", -0.01, 0.0, 2.91], ["Li", -2.62, -1.44, 0.46], ["Ta", -0.03, -3.1, 0.4], ["Ta", -2.67, 1.6, 0.39], ["Ta", 2.7, 1.53, 0.43], ["O", -3.15, 0.06, -0.91], ["O", 1.51, -2.79, -0.9], ["O", 1.69, 2.74, -0.9], ["Li", 2.58, -1.46, 1.95], ["Ta", 2.57, -1.54, -1.9]], "+3": [["O", 0.83, 1.1, 1.37], ["O", -1.0, 1.65, -0.69], ["O", 1.98, 0.0, -0.76], ["O", -1.57, 0.04, 1.43], ["O", 0.56, -1.48, 1.46], ["O", -1.1, -1.94, -0.76], ["Ta", -0.05, -0.12, 2.98], ["Ta", 2.7, 1.44, 0.57], ["Ta", -2.7, 1.49, 0.56], ["Li", -2.63, -1.62, 0.61], ["Ta", -0.07, -3.15, 0.56], ["O", 1.65, 2.68, -0.74], ["O", -3.17, -0.07, -0.74], ["O", 1.49, -2.85, -0.73], ["O", 0.6, 1.46, -3.03], ["Ta", 0.05, 2.97, -1.74]], "+1": [["O", -2.01, -0.04, 0.13], ["O", 0.92, -1.82, 0.06], ["O", 1.11, 1.84, 0.1], ["Ta", 0.0, -0.03, -2.83], ["O", 1.8, -0.25, -2.19], ["O", -1.1, -1.49, -2.19], ["O", -0.74, 1.68, -2.3], ["O", -0.61, -1.51, 2.51], ["O", -0.91, 1.38, 2.51], ["O", 1.64, 0.19, 2.55], ["O", -1.52, 2.66, 0.18], ["O", 3.15, 0.0, 0.19], ["Ta", 2.67, -1.58, -0.85], ["Ta", -2.65, -1.66, -0.85], ["Ta", 0.0, 3.08, -1.04], ["O", -1.57, -2.85, 0.21]], "-1": [["O", -1.22, -0.89, 1.3], ["O", 0.51, 1.2, -1.74], ["Li", 1.72, -0.55, 1.42], ["Ta", -1.47, -1.86, -0.47], ["Ta", -1.36, 1.13, 1.76], ["O", 0.11, -1.81, -2.02], ["Li", -1.44, 1.09, -2.02], ["O", 2.3, 1.48, 0.51], ["O", -0.41, 2.71, 0.64], ["Ta", 1.15, 2.74, -0.4], ["O", 0.24, 0.96, 2.88], ["Ta", 1.18, -0.43, -2.78], ["O", 2.16, -2.12, 0.5], ["O", -2.39, -0.62, -1.85], ["O", -0.34, -3.21, 0.43], ["O", -2.98, 1.28, 0.55]], "-3": [["Li", 1.38, -0.59, 1.72], ["Ta", -1.62, -1.85, -0.28], ["O", -1.88, -0.91, 1.47], ["Ta", 0.87, -0.34, -2.42], ["Ta", -1.5, 1.03, 1.89], ["Ta", 0.86, 2.47, -0.33], ["Li", -1.64, 1.06, -1.78], ["O", -0.15, -1.93, -1.8], ["O", 0.43, 1.59, -2.09], ["O", 2.17, 1.43, 0.74], ["O", -0.68, 2.63, 0.83], ["O", 1.96, -2.12, 0.73], ["O", 2.62, -0.54, -1.58], ["O", 0.12, 0.87, 3.02], ["O", -2.62, -0.63, -1.62], ["O", -0.58, -3.24, 0.68]]}}}, "notes": {"on all the methods": ["Charges from +5 to −3 were calculated, in a supercell of 80 atoms whose images lie 10.3 Å apart. There, at one mean-value k-point, away from Γ, VASP relaxed 178 defect structures with PBEsol, and then, with r²SCAN, the best at each charge that the defect held. A relaxation stops, often at its first step in the second functional, once it is predicted to gain under 4 meV more in the first or 8 meV in the second (16 after its first step), and that gain is counted. One that runs out of steps may have up to 50 meV left. The size correction (after Kumagai and Oba) uses a static permittivity of 34 to 39 by axis. Of the structures in PBEsol, 108 began from random places, at charges of +5, +4, +3, +2, +1, 0, −1, −2 and −3, and 20 of these came to no usable end. Where PBEsol left other forms near the best there, the lowest few were relaxed in r²SCAN too. Last, 19 in PBEsol began from the best structure of a nearby charge, which led to a lower state at a charge of +5. That stage, with its finds carried to nearby charges, lowered the first supercell's own state by 0.14 eV at +5 and 0.07 eV at −1. Since the first supercell's size can decide between close structures, one more of them, at a charge of −3, was relaxed in r²SCAN in a larger one too. No clearly lower state came of that.", "Only its likeliest places and some random ones were calculated, so a lower one may have been missed.", "A guest that takes a host atom's site, and leaves that atom between the others, can count as this defect too, but the search often misses such forms. The values aren't compared with those of the two as separate defects, which may cost less.", "At a charge of +5 and +3 it has in effect taken one Li's site in the first supercell, so the atom without a site is the host's.", "Only the nearest neighbours are listed, so longer bonds may be left out.", "Every value leaves out spin–orbit coupling, which in r²SCAN narrows the host's gap by 0.12 eV (3%).", "The host was relaxed with its symmetry kept. On a coarser k-mesh that both codes took, VASP's gap with the supercell's PAW files differs from our DFT code's in HSE06 by −0.098 eV (−1.8%), and in DD-RSH-CAM by −0.198 eV (−3.0%). The conduction-band bottom is set by our DFT code's gap, so depths below it from VASP's cells would change by as much against VASP's own.", "DD-RSH-CAM's share of exact exchange comes from the electronic permittivity in r²SCAN, and wasn't made self-consistent. Fitted to the screening in the random-phase approximation on r²SCAN's bands, its inverse range is 1.42 Å⁻¹.", "The search can still miss a lower structure. In 91 settled defects of a random sample, twelve further random starting structures at each charge that they held lowered the least energy at some Fermi level by over 0.1 eV in 11, in r²SCAN's first supercell. The median of those falls was 0.4 eV (17% of the gap), and the largest 1.9 eV. Counting unstable charges too, 27 of 424 states fell by over 0.1 eV. This record's values include no such further random structures.", "At a charge of +5 and −1, the search's last stage replaced its earlier state, for a gain of under 0.5 eV. That earlier state could still be the lower in a larger supercell or a hybrid.", "To scale any error here, 0.1 eV is 1.8% of this crystal's gap in HSE06. The tests and other runs of ours that the methods' notes cite mostly used earlier builds of the programs."], "on r²SCAN": ["Aligned by the mean electrostatic potential, HSE06's valence-band top lies 0.72 eV below r²SCAN's, and its conduction-band bottom 0.38 eV above r²SCAN's, whose gap is 4.33 eV with the supercell's settings. Unless it is said below, a deep level stays put while those edges move, so its depth changes by that edge's shift.", "With r²SCAN, VASP also relaxed the states that are stable or nearly so in a larger supercell, of 190 atoms whose images lie 13.7 Å apart, and corrected them likewise. That changed their energies by −0.04 eV at +5, +0.09 eV at +4, +0.08 eV at +3, −0.04 eV at +2, −0.15 eV at +1, −0.12 eV at 0, −0.20 eV at −1, −0.10 eV at −2 and −0.09 eV at −3. The results include those changes, while the structures and the relaxation that follows a capture are the first cell's. Any other charge takes the change of the nearest one that was repeated. Counting from the valence-band top, the first cell alone gave (+5/+3) at 2.84 eV; (+3/−1) at 4.28 eV; (−1/−3) at 4.48 eV. A still larger cell might move (+3/+1) by up to as much again, either way.", "The level (+5/+3) takes more than one electron at once (negative U), and there the charge +4 lies 0.58 eV higher. The level (+3/+1) takes more than one electron at once (negative U), and there the charge +2 lies 0.22 eV higher. The level (+1/−1) takes more than one electron at once (negative U), and there the charge 0 lies 0.41 eV higher. The level (−1/−3) takes more than one electron at once (negative U), and there the charge −2 lies 0.57 eV higher.", "At a charge of −3, it has 2 Li at 2.28 to 2.64 Å, 4 Ta at 2.47 to 2.64 Å and 4 O at 2.56 to 2.70 Å, and one O atom has moved 1.4 Å away from it. At a charge of −1, it has 2 O at 2.00 to 2.18 Å, 1 Li at 2.30 Å and 1 Ta at 2.42 Å, and one O atom has moved 1.1 Å away from it. At a charge of +1, it has 3 O at 2.02 to 2.15 Å, and one Li atom has moved 3.0 Å away from it. At a charge of +3, it has 6 O at 1.94 to 2.36 Å, and one Li atom has moved 3.1 Å away from it. At a charge of +5, it has 6 O at 1.82 to 1.92 Å, and one Li atom has moved 3.1 Å away from it.", "At a charge of −1 the defect can capture a hole from the valence-band top, which frees 3.83 eV. The atoms then rearrange, by 15.3 amu^½ Å in mass-weighted distance, and give 1.34 eV to phonons, so the emission peaks at 2.49 eV. Of that relaxation, 0.37 eV is the correction for the cell's size, mostly for the ions' polarisation beyond it. The motion and its forces are only those within the cell. An atom moves by 1.5 Å or more, even to the nearest copy of the final structure. Any error in HSE06's gap passes into these energies. So this capture's relaxation probably includes a step from one well to another, which one pair of parabolas doesn't describe, and no phonon energy, Huang–Rhys factor, barrier or width is given. This capture is at the level (0/−1), 3.83 eV above the valence-band top and 1.60 eV below the conduction-band bottom. That isn't among the levels above, since the state at a charge of 0 misses being stable by 0.41 eV where it comes nearest. In that state, with one unpaired electron and 38% of the atoms' spin on one As, it has 2 O at 2.00 to 2.07 Å, and one Li atom has moved 3.1 Å away from it. The hole is taken from its band's edge, though by this method it first traps itself in this crystal, by 0.79 eV, which would lower the zero-phonon line by as much. In our tests of an earlier version of this method in GaN, emission peaks were 0.15 to 0.9 eV too low, or 4 to 26% of its gap.", "At a charge of +5 the correction for the cell's size is 2.1 eV. It takes the charge as a point, and hasn't been tested here at so high a charge, so what rests on that state is less sure than usual.", "With the Fermi level less than 2.50 eV above the valence-band top its energy is below zero, so it would form until it had pushed the Fermi level back.", "The size correction reaches 2.1 eV in the first supercell, so the energy at a charge of +5 is less sure. In such a compound of Ta, HSE06's gap may be too wide as well as too narrow, and the levels' depths err with it. The edges' error also passes into the formation energies of charged states, and of those with a shallow or localised carrier.", "The chemical potentials rest on energies at 0 K in r²SCAN, by our DFT code, of the elements, the host and any competing phases, each relaxed within its symmetry and searched for lower magnetic states in small cells. Those phases were picked from lists of known and predicted crystals by earlier calculations and learned potentials' estimates, so one may have been missed. Unmeasured cells that seem to be only the host with a little of the guest weren't counted.", "At a charge of +1 it has pushed one Li so far that it may have taken that atom's site, and left that atom as the interstitial. The two may then cost less apart."], "on HSE06": ["Our DFT code then relaxed the perfect cell and ten of the defect's structures in HSE06, on the same lattice. The perfect cell's atoms moved by up to 0.02 Å, which gained 0.08 eV, and the defect's structures were given the same moves beforehand. The valence-band top and the gap of 5.43 eV are HSE06's by our DFT code for the crystal's own cell, whose atoms were relaxed likewise, but on a k-mesh and with its symmetry kept. That narrowed the gap by 0.01 eV.", "At each structure's end our DFT code searched for a lower electronic state, with the net spin free. The atoms were held in that search, so it can miss a state that is lower only once they have moved. For the states that count it found none more than 0.03 eV lower.", "At a charge of +3 the defect was also relaxed from the structure and spin that it has in DD-RSH-CAM, which gave the state that counts, whose gain on relaxing is from there.", "With r²SCAN, VASP also relaxed the states that are stable or nearly so in a larger supercell, of 190 atoms whose images lie 13.7 Å apart, and corrected them likewise. That changed their energies by −0.04 eV at +5, +0.09 eV at +4, +0.08 eV at +3, −0.04 eV at +2, −0.15 eV at +1, −0.12 eV at 0, −0.20 eV at −1, −0.10 eV at −2 and −0.09 eV at −3. HSE06 wasn't run in that cell, and its energies at those charges are given the same changes. A still larger cell might move a level by up to as much again, either way. Any other charge takes the change of the nearest one that was repeated.", "As the Fermi level rises through the gap, the defect's charge goes from +5 to +3, then −1, then −3. (+5/+3) lies 2.96 eV above the valence-band top and 2.47 eV below the conduction-band bottom. It takes more than one electron at once (negative U), and there the charge +4 lies 0.76 eV higher. (+3/−1) lies 4.29 eV above the valence-band top and 1.14 eV below the conduction-band bottom. It takes more than one electron at once (negative U), and there the charge +2 lies 0.35 eV higher, +1 lies 0.10 eV higher and 0 lies 0.50 eV higher. (−1/−3) lies 4.63 eV above the valence-band top and 0.80 eV below the conduction-band bottom. It takes more than one electron at once (negative U), and there the charge −2 lies 0.67 eV higher.", "Counting from the valence-band top, the study from r²SCAN's energies, in HSE06's gap of 5.44 eV on r²SCAN's structure, has (+5/+3) at 2.90 eV; (+3/+1) at 4.19 eV; (+1/−1) at 4.24 eV; (−1/−3) at 4.53 eV.", "At a charge of −3, it has 2 Li at 2.27 to 2.64 Å, 4 Ta at 2.47 to 2.63 Å and 4 O at 2.54 to 2.71 Å, and one O atom has moved 1.3 Å away from it. At a charge of −1, it has 2 O at 1.98 to 2.17 Å and 1 Li at 2.28 Å, and one O atom has moved 1.1 Å away from it. At a charge of +3, it has 3 O at 1.86 to 1.92 Å, and one Li atom has moved 3.1 Å away from it. At a charge of +5, it has 6 O at 1.81 to 1.91 Å, and one Li atom has moved 3.1 Å away from it.", "At a charge of +1 it can rearrange, but the best such structure that was found misses being stable by 0.10 eV where it comes nearest: it has 3 O at 2.01 to 2.16 Å, and one Li atom has moved 3.0 Å away from it.", "The defect's own relaxation in HSE06 gained 0.03 eV at +5, 0.04 eV at +4, 0.04 eV at +3, 0.02 eV at +2, 0.02 eV at +1, 0.04 eV at 0, 0.03 eV at −1, 0.03 eV at −2 and 0.03 eV at −3.", "The following capture's numbers are only for information, and aren't settled, since one of its two states isn't counted as stable. At a charge of +2 the defect can capture a hole from the valence-band top, which frees 4.64 eV. Its luminescence isn't settled, since in one parabola the forces would account for under half of the relaxation within the cell (as where a bond forms or breaks, or more rarely where one k-point sets the two states' unlike orientations apart in energy), so these numbers are only for information. The atoms then move, by 8.3 amu^½ Å in mass-weighted distance, and give 2.08 eV to phonons, so the emission peaks at 2.56 eV. Of that relaxation, 0.44 eV is the correction for the cell's size, mostly for the ions' polarisation beyond it. The motion and its forces are only those within the cell. By the forces that set off that motion, the phonons' mean energy is 35 meV, and so the Huang–Rhys factor is 59. That makes the band 0.64 eV wide at half its height in the cold, and 0.83 eV at 300 K. The two states' parabolas cross 0.79 eV up, which is the classical barrier to capture without light. Any error in HSE06's gap passes into these energies. This capture is at the level (+3/+2), 4.64 eV above the valence-band top and 0.79 eV below the conduction-band bottom. That isn't among the levels above, since the state at a charge of +2 misses being stable by 0.35 eV where it comes nearest. In that state, with one unpaired electron and 61% of the atoms' spin on one As, it has 3 O at 1.99 to 2.10 Å, and one Li atom has moved 3.0 Å away from it.", "At a charge of +5 the correction for the cell's size is 0.9 eV. It takes the charge as a point, and hasn't been tested here at so high a charge, so what rests on that state is less sure than usual.", "In such a compound of Ta, HSE06's gap may be too wide as well as too narrow, and the levels' depths err with it."], "on DD-RSH-CAM": ["Our DFT code then relaxed the perfect cell and eleven of the defect's structures in DD-RSH-CAM, on the same lattice. The perfect cell's atoms moved by up to 0.04 Å, which gained 0.30 eV, and the defect's structures were given the same moves beforehand. The valence-band top and the gap of 6.54 eV are DD-RSH-CAM's by our DFT code for the crystal's own cell, whose atoms were relaxed likewise, but on a k-mesh and with its symmetry kept. That narrowed the gap by 0.01 eV. DD-RSH-CAM's share of exact exchange falls from 100% at short range to 22% at long range, which is the inverse of the crystal's electronic permittivity, and is half way between at 0.3 Å. Where a band edge is made of d levels whose shell isn't full, DD-RSH-CAM's gap can be far too wide: by 1 to 3 eV in the monoxides from MnO to NiO (Liu et al., 2020, J. Phys.: Condens. Matter 32, 015502). In our tests it is 0.7 eV too wide in TiO₂, whose shell is empty, and in LiCoO₂, whose cobalt has no moment, it is 6.5 eV where HSE06 gives 4.2.", "At each structure's end our DFT code searched for a lower electronic state, with the net spin free. The atoms were held in that search, so it can miss a state that is lower only once they have moved. For the states that count it found none more than 0.03 eV lower.", "At a charge of +3 the defect was also relaxed from the structure and spin that it has in HSE06, which gave no clearly lower state that it holds tightly. At a charge of 0 the defect was also relaxed from the structure and spin that it has in HSE06, which gave no clearly lower state that it holds tightly.", "With r²SCAN, VASP also relaxed the states that are stable or nearly so in a larger supercell, of 190 atoms whose images lie 13.7 Å apart, and corrected them likewise. That changed their energies by −0.04 eV at +5, +0.09 eV at +4, +0.08 eV at +3, −0.04 eV at +2, −0.15 eV at +1, −0.12 eV at 0, −0.20 eV at −1, −0.10 eV at −2 and −0.09 eV at −3. DD-RSH-CAM wasn't run in that cell, and its energies at those charges are given the same changes. A still larger cell might move a level by up to as much again, either way. Any other charge takes the change of the nearest one that was repeated.", "As the Fermi level rises through the gap, the defect's charge goes from +5 to +3, then −1, then −3. (+5/+3) lies 3.80 eV above the valence-band top and 2.74 eV below the conduction-band bottom. It takes more than one electron at once (negative U), and there the charge +4 lies 0.88 eV higher. (+3/−1) lies 5.08 eV above the valence-band top and 1.46 eV below the conduction-band bottom. It takes more than one electron at once (negative U), and there the charge +2 lies 0.53 eV higher, +1 lies 0.31 eV higher and 0 lies 0.50 eV higher. (−1/−3) lies 5.45 eV above the valence-band top and 1.09 eV below the conduction-band bottom. It takes more than one electron at once (negative U), and there the charge −2 lies 0.73 eV higher.", "Counting from the valence-band top, the study from r²SCAN's energies, in HSE06's gap of 5.4 eV, has (+5/+3) at 2.90 eV; (+3/+1) at 4.19 eV; (+1/−1) at 4.24 eV; (−1/−3) at 4.53 eV. That puts (+5/+3) 2.53 eV, (+3/+1) 1.25 eV, (+1/−1) 1.20 eV and (−1/−3) 0.91 eV below HSE06's conduction-band bottom.", "At a charge of −3, it has 2 Li at 2.29 to 2.67 Å, 4 Ta at 2.49 to 2.63 Å and 4 O at 2.53 to 2.72 Å, and one O atom has moved 1.3 Å away from it. At a charge of −1, it has 2 O at 1.94 to 2.20 Å and 1 Li at 2.30 Å, and one O atom has moved 1.1 Å away from it. At a charge of +3, it has 3 O at 1.84 to 1.88 Å, and one Li atom has moved 3.1 Å away from it. At a charge of +5, it has 6 O at 1.80 to 1.89 Å, and one Li atom has moved 3.1 Å away from it.", "At a charge of +1 it can rearrange, but the best such structure that was found misses being stable by 0.31 eV where it comes nearest: it has 3 O at 2.00 to 2.18 Å, and one Li atom has moved 3.0 Å away from it.", "The defect's own relaxation in DD-RSH-CAM gained 0.15 eV at +5, 0.14 eV at +4, 0.29 eV at +3, 0.07 eV at +2, 0.07 eV at +1, 0.21 eV at 0, 0.12 eV at −1, 0.10 eV at −2 and 0.10 eV at −3.", "At a charge of +5 the correction for the cell's size is 0.9 eV. It takes the charge as a point, and hasn't been tested here at so high a charge, so what rests on that state is less sure than usual."]}, "run_times": ["HSE06 single point, with a search for lower states, in our DFT code, 2 runs (80 to 81 atoms): 179 to 482 s each on 8 vCPUs (AMD EPYC).", "HSE06 relaxation, with a search for lower states, in our DFT code, 12 runs (80 to 81 atoms): 239 to 1,313 s each on 8 vCPUs (AMD EPYC, Intel Xeon).", "HSE06 band edges of the host in our DFT code (10 atoms): 16 s on 16 vCPUs (AMD EPYC).", "HSE06 relaxation of the host's own cell in our DFT code (10 atoms): 72 s on 8 vCPUs (Intel Xeon).", "HSE06 band edges of the host in our DFT code (10 atoms): 183 s on 8 vCPUs (Intel Xeon).", "DD-RSH-CAM single point, with a search for lower states, in our DFT code (80 atoms): 613 s on 8 vCPUs (AMD EPYC).", "DD-RSH-CAM relaxation, with a search for lower states, in our DFT code, 13 runs (80 to 81 atoms): 610 to 10,309 s each on 8 vCPUs (AMD EPYC, Intel Xeon).", "DD-RSH-CAM band edges of the host in our DFT code (10 atoms): 32 s on 16 vCPUs (AMD EPYC).", "DD-RSH-CAM relaxation of the host's own cell in our DFT code (10 atoms): 115 s on 8 vCPUs (AMD EPYC).", "DD-RSH-CAM band edges of the host in our DFT code (10 atoms): 120 s on 8 vCPUs (AMD EPYC).", "HSE06 single point of a reference in our DFT code (2 atoms): 57 s on 8 vCPUs (AMD EPYC).", "r²SCAN single point, with a search for lower states, in our DFT code, 6 runs (80 to 81 atoms): 50 to 110 s each on 8 vCPUs (AMD EPYC, Intel Xeon).", "r²SCAN single point of a reference in our DFT code (2 atoms): 6 s on 8 vCPUs (AMD EPYC).", "G₀W₀ of the host in our DFT code (10 atoms): 7 s on 16 vCPUs (AMD EPYC).", "G₀W₀ of a doped supercell in our DFT code, 2 runs (81 atoms): 142 to 144 s each on 16 vCPUs (Intel Xeon)."]}